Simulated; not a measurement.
{"formula": "SrTc2F11", "space_group": "I4/mcm", "property": "effective masses", "method": {"name": "r²SCAN without spin–orbit coupling or phonons, as the bare bands' conductivity masses, averaged over each edge's carriers at 300 K", "program": "The DFT code and BoltzTraP2 26.3.1"}, "notes": ["A carrier's mass is the harmonic mean over directions.", "The distance to the next band is the least at one k-point, among the states within 0.1 eV of the edge.", "The masses are averaged over magnetic domains.", "The moments are held in their order, which a real crystal may have lost at 300 K. Another order, even of nearly the same energy, can halve or double a heavy mass.", "Values are capped at 50 mₑ. A heavier mass is only rough, and the interpolation's noise can make it far too light.", "The remaining notes are on the crystal's structure and ground state.", "r²SCAN can choose the wrong magnetic order, or give one to a crystal that really has none."], "caution": "Some of these results are doubtful; see the notes after them.", "values": {"electron_mass_mₑ": "over 50", "electron_masses_by_direction_mₑ": {"in the ab plane": "over 50", "along c": "over 50"}, "electron_density_of_states_mass_mₑ": 19, "effective_density_of_conduction_states_at_300_K_per_cm3": 2.1e+21, "distance_to_the_next_conduction_band_of_its_spin_eV": 0.02, "hole_mass_mₑ": "over 50", "hole_masses_by_direction_mₑ": {"in the ab plane": "over 50", "along c": "over 50"}, "hole_density_of_states_mass_mₑ": 17, "effective_density_of_valence_states_at_300_K_per_cm3": 1.8e+21, "distance_to_the_next_valence_band_of_its_spin_eV": 0.0}, "structure": {"cell": {"a": 8.973, "c": 10.783}, "sites": [["Sr", "4a", 0, 0, 0.25], ["Tc", "8h", 0.1587, 0.6587, 0], ["F", "4d", 0, 0.5, 0], ["F", "8h", 0.3019, 0.8019, 0], ["F", "32m", 0.0552, 0.232, 0.3747]], "relaxed_in": "r²SCAN", "starting_structure": "a calculated one from the Alexandria database"}, "ground_state": {"method": "r²SCAN", "program": "dft", "energy_above_hull_meV_per_atom": 0, "magnetic_order": "antiferromagnetic", "kind_of_order_is_decided_in_this_method": false}, "notes_on_the_results": {"notes": ["Electrons: 75 mₑ in the ab plane and 120 along c, with a harmonic mean of 86. Their density-of-states mass, with all bands and valleys, is 19.3 mₑ. At the edge's own wavevector, the next band of its spin lies 0.03 eV higher. Among the states within 0.1 eV of the edge, that vertical distance falls to about 0.02 eV.", "Holes: 86 mₑ in the ab plane and 91 along c, with a harmonic mean of 88. Their density-of-states mass, with all bands and valleys, is 17.3 mₑ. At the edge's own wavevector, the next band of its spin lies 0.06 eV lower. Among the states within 0.1 eV of the edge, that vertical distance falls to zero.", "The gap of these bands, 0.13 eV, is well under HSE06's, 0.65, so their edges may be other states than the real ones, or have other shapes.", "The magnetic cell is twice as large as the crystal's primitive cell. That folds the bands, so the next band can be the same one, brought from another wavevector.", "The remaining notes are on the crystal's structure and ground state.", "In its magnetic order, a distortion shifts atoms by up to 0.01 Å, which is averaged out in the structure that is given.", "Without a U, the gap in r²SCAN of a compound with moments on an open d shell can be several times too narrow."], "on_the_method": {"known_error": "We have no test on magnets or on bands as narrow as its electrons' and holes', whose masses depend strongly on the functional, and whose real carriers often hop as small polarons."}}, "run_times": {"this_property": ["r²SCAN single point with band energies, 7 runs (56 atoms, 96 k-points, spin-polarised): from 87 s (bands at 1 k-point) to 9.2 min (bands at 160 k-points) on 16 vCPUs, summing to 30 min.", "BoltzTraP2, band interpolation and Boltzmann transport (56 atoms, 24 bands, 79 irreducible k-points): 7 s on 4 vCPUs (Intel Xeon).", "Together these used 8.1 vCPU-hours."]}}